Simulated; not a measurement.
{"title": "First ligand exchange, on Si₀.₅Ge₀.₅(100), with OH on each dimer's Si and H on its Ge, on alternate sides of the row: SiMe₃(NMe₂) binds at O–H and loses NMe₂ as HNMe₂", "sort": "first ligand exchange", "process": "Steps of this sort occur in an inhibitor's adsorption for area-selective deposition. These molecules and this surface are one of many combinations that were calculated for comparison, and need not be a working process.", "equation": "O–H* + SiMe₃(NMe₂) → O–SiMe₃* + HNMe₂", "notation": "A star marks what is bound to the surface. Me is methyl and NMe₂ is dimethylamido.", "surface": "Si₀.₅Ge₀.₅(100), with OH on each dimer's Si and H on its Ge, on alternate sides of the row", "molecules": ["SiMe₃(NMe₂), (dimethylamino)trimethylsilane (DMATMS)", "HNMe₂, dimethylamine"], "series": [{"series": "on several surfaces: SiMe₃(NMe₂) binds at X–H and loses NMe₂ as HNMe₂", "what_changes": "the surface", "here": "Si₀.₅Ge₀.₅(100), with OH on each dimer's Si and H on its Ge, on alternate sides of the row"}], "method": {"slab": "The slab was cut from the bulk crystal, with 7 atomic layers and an H-capped back. The lowest 2 layers and their H are held. The best arrangements from annealing with the learned potential PET-MAD-S were at most 0.01 eV lower in DFT. The cell has r²SCAN+rVV10's own lattice constants. The alloy is one random arrangement, with each layer half Ge and every dimer Si–Ge, whereas Ge gathers at a real face. For this record DFT relaxed all but the 32 held atoms of the slab's 84 (Ge₂₈Si₂₈H₂₄O₄), in a periodic cell of 11.07 by 11.07 Å at 90° (1.22 nm²) that is 27.5 Å high.", "dft": "Plane-wave PAW DFT in our DFT code, with a cutoff of 540 eV (around which the plane waves fade out), a 2×2 mesh of k-points shifted from Γ by 0.5 and 0.5 of a step, Gaussian smearing of 0.01 eV and a dipole correction. Each gas is one molecule in a box, at the same cutoff. Structures were converged on r²SCAN+rVV10's own forces, to 0.03 eV/Å unless a doubt says otherwise, by our optimiser, in which a learned potential only chooses the next point. Each energy is then a single point with a search for lower electronic states, magnetic ones included. The values in HSE06-D3(BJ), rev-vdW-DF2, RPBE and ωB97M-V are such single points on r²SCAN+rVV10's structures, and not those methods' own minima or saddles. RPBE has no dispersion term, so can put a state that dispersion binds, as it does a large adsorbed molecule, far too high.", "search": "Paths were searched with the potential PET-MAD (PET-MAD-S 1.6, learned from r²SCAN without spin), with D3(BJ) added. From 1 choice of reacting atoms it relaxed 224 poses with the bonds half made, tried to climb from 32 of them to saddles, and drove the bonds from 20 other starts, and found 22 paths, repeats included. A second learned potential made 156 further searches for saddles and relaxed 200 poses of the adsorbed gas. 3 of the lowest paths were then tried in DFT. The record gives one that runs downhill from the gas if there is one, and otherwise the lowest, preferring those without side reactions. Each saddle has a negative curvature in DFT, and was followed down on both sides. A lower path, or another reaction altogether, may exist. Any barrier between the gas and the path's start wasn't searched for in DFT.", "clusters": "A value “on a cluster” is the slab's in ωB97M-V, plus the named method's less ωB97M-V's on C5H19NOSi2, which is cut from each structure around the reacting atoms, with H on its 3 cut bonds. A gas is its own cluster. Those runs are our DFT code's, all-electron and scalar-relativistic, with the functionals in x2c-TZVPPall with added diffuse functions, and with no counterpoise correction. CCSD(T) is on restricted Hartree–Fock orbitals, with a frozen core and frozen natural orbitals, in x2c-TZVPPall, and MP2 adds the step to x2c-QZVPPall with diffuse functions, without extrapolating. Whatever the cluster leaves out, such as most of a molecule's binding by dispersion, stays the hybrid's. As a test of the cut, the change from r²SCAN+rVV10 to ωB97M-V in the barrier differs by 0.00 eV between cluster and slab, or 0% of that value.", "zero_point_terms": "They are harmonic, from the vibrations of 10 atoms at and around the reacting bonds, with all the others held. Each is for r²SCAN+rVV10's own states, and needn't suit a method whose value is between others. None is given for a value whose free molecule isn't wholly among those atoms. ", "warnings": "The optimiser's points go through the program's interface for dynamics, which can warn of a trajectory's energy whenever the search jumps to an unrelated structure. A real change of electronic state at a given structure shows against its single point, and is then listed as a doubt."}, "known_errors": ["This sort of step missed our check against measurements. Against 4 measured apparent activation energies, of silanes with silica's OH and of water with Al–CH₃, with zero-point terms added, r²SCAN+rVV10 was off by 0.27 eV on average (31% of their mean size), and too low in 2. On the same structures the error was 0.26 eV (30%) in HSE06-D3(BJ), 0.28 eV (33%) in rev-vdW-DF2, 0.48 eV (56%) in RPBE. Of 5 differences over 0.3 eV between those cases, r²SCAN+rVV10 had the right sign in 3, and was off by 0.45 eV (55%) on average. One reference was measured in supercritical CO₂, and one is our slope through two measured rates. No barrier of a metal precursor, or on a nitride, was checked. As a rough test of energies, one molecule's ligand exchanges in r²SCAN+rVV10 released this share of a whole cycle's measured heat, which includes the film's condensation: 72% for Al₂O₃.", "In 97 random steps of this kind, searched with one potential, a second search with twice the tries found a path more than 0.1 eV lower, or one with no barrier, in 16, where barriers averaged 0.9 eV. Three slower ones hadn't ended, and neither search can find a mechanism that wasn't among its routes.", "On our structures, mostly of non-metals, VASP's single points repeated 133 of r²SCAN+rVV10's barriers to 0.008 eV on average (1% of their mean size), and 159 reaction energies to 0.012 eV (1%). A finer k-mesh moved such values by under 0.01 eV on average (under 1%), and by 0.17 eV at most.", "Energies are electronic ones, extrapolated to no smearing, with no zero-point, thermal or entropy terms and no spin–orbit coupling. They hold for this slab and coverage, and the slab's size wasn't varied for this case."], "reacting_bonds": {"site_and_mechanism": "at an OH bonded to one Si, with that group's own hydrogen", "bonds_to_form": ["H80–N99", "Si85–O79"], "bonds_to_break": ["O79–H80"], "bonds_free_to_break_or_stay": ["Si85–N99"]}, "outcome": "One saddle was found on the path.", "values": [{"quantity": "barrier", "definition": "The energy of the saddle less that of the path's start.", "eV": {"r²SCAN+rVV10": 0.46, "CCSD(T) on a cluster": 0.44, "HSE06-D3(BJ)": 0.5, "rev-vdW-DF2": 0.46, "RPBE": 0.73, "ωB97M-V": 0.42}, "agreement": "The slab's 4 methods with dispersion span 0.08 eV, or 17% of r²SCAN+rVV10's value.", "zero_point_term_to_add_eV": {"r²SCAN+rVV10": 0.05}}, {"quantity": "saddle's energy from the gas", "definition": "The energy of the saddle less that of the reactants apart. It's negative where the saddle lies below the gas's level.", "eV": {"r²SCAN+rVV10": -0.38, "CCSD(T) on a cluster": -0.35, "HSE06-D3(BJ)": -0.37, "rev-vdW-DF2": -0.35, "RPBE": 0.71, "ωB97M-V": -0.37}, "agreement": "The slab's 4 methods with dispersion agree on the sign, and span 0.03 eV, or 8% of r²SCAN+rVV10's value. RPBE, without dispersion, has the opposite sign to r²SCAN+rVV10."}, {"quantity": "reverse barrier", "definition": "The energy of the saddle less that of the path's end.", "eV": {"r²SCAN+rVV10": 0.96, "CCSD(T) on a cluster": 1.05, "HSE06-D3(BJ)": 1.07, "rev-vdW-DF2": 0.9, "RPBE": 1.25, "ωB97M-V": 1.01}, "agreement": "The slab's 4 methods with dispersion span 0.17 eV, or 18% of r²SCAN+rVV10's value.", "zero_point_term_to_add_eV": {"r²SCAN+rVV10": -0.02}}, {"quantity": "adsorption energy", "definition": "The energy of the path's start less that of the reactants apart. It's negative where the gas binds, before it reacts. Only places near the reacting sites were searched.", "eV": {"r²SCAN+rVV10": -0.83, "CCSD(T) on a cluster": -0.8, "HSE06-D3(BJ)": -0.87, "rev-vdW-DF2": -0.81, "RPBE": -0.02, "ωB97M-V": -0.79}, "agreement": "The slab's 4 methods with dispersion agree on the sign, and span 0.08 eV, or 10% of r²SCAN+rVV10's value."}, {"quantity": "reaction energy", "definition": "The energy of the products apart less that of the reactants apart. It's negative where the step releases energy. The surface after was relaxed from this path's end, and may not be in its lowest form.", "eV": {"r²SCAN+rVV10": -1.01, "CCSD(T) on a cluster": -1.06, "HSE06-D3(BJ)": -1.1, "rev-vdW-DF2": -0.94, "RPBE": -0.61, "ωB97M-V": -1.04}, "agreement": "The slab's 4 methods with dispersion agree on the sign, and span 0.16 eV, or 16% of r²SCAN+rVV10's value. RPBE, without dispersion, has the same sign as r²SCAN+rVV10."}, {"quantity": "reaction energy to the lowest product found", "definition": "The same equation's energy, to the lowest product of a separate search over sites and conformers, which a learned potential proposed and DFT relaxed. No path to that product was calculated. This case's series take this value. Its route or site, before it relaxed: at an OH bonded to one Si, with that group's own hydrogen. In it O79 is bonded to Si53 and Si85; Si85 is bonded to O79, C86, C94 and C90. It's the lower of the two in r²SCAN+rVV10, but in RPBE the product of the plain reaction energy lies lower.", "eV": {"r²SCAN+rVV10": -1.09, "HSE06-D3(BJ)": -1.17, "rev-vdW-DF2": -0.98, "RPBE": -0.44, "ωB97M-V": -1.13}, "agreement": "The slab's 4 methods with dispersion agree on the sign, and span 0.19 eV, or 17% of r²SCAN+rVV10's value. RPBE, without dispersion, has the same sign as r²SCAN+rVV10."}, {"quantity": "reaction energy before anything leaves", "definition": "The energy of the path's end less that of the reactants apart.", "eV": {"r²SCAN+rVV10": -1.34, "CCSD(T) on a cluster": -1.4, "HSE06-D3(BJ)": -1.45, "rev-vdW-DF2": -1.25, "RPBE": -0.54, "ωB97M-V": -1.38}, "agreement": "The slab's 4 methods with dispersion agree on the sign, and span 0.20 eV, or 15% of r²SCAN+rVV10's value. RPBE, without dispersion, has the same sign as r²SCAN+rVV10."}, {"quantity": "desorption energy of what leaves", "definition": "The energy of the products apart less that of the path's end. It includes the surface's relaxation afterwards, and no barrier to it was searched for.", "eV": {"r²SCAN+rVV10": 0.32, "CCSD(T) on a cluster": 0.34, "HSE06-D3(BJ)": 0.35, "rev-vdW-DF2": 0.3, "RPBE": -0.07, "ωB97M-V": 0.34}, "agreement": "The slab's 4 methods with dispersion agree on the sign, and span 0.05 eV, or 16% of r²SCAN+rVV10's value. RPBE, without dispersion, has the opposite sign to r²SCAN+rVV10."}], "notes": ["Where two minima follow each other on the path, the saddle between them wasn't located. They can differ in conformation or in bonding.", "No rate is given, since the barrier or the vibrations that were calculated don't support one."], "states": {"about": "All of these are r²SCAN+rVV10's, unless a key names another method. An atom's number is its place in the cell, and a bonded neighbour is any atom within about 1.3 times the sum of the covalent radii, which at a saddle can be a mere contact. Energies count from the surface before the step, with any arriving gas far away. An imaginary wavenumber is from DFT's curvature along a direction that the optimiser's model gave, so its size is a lower limit. Stiff vibrations are the harmonic ones above 1300 cm⁻¹, of the atoms around the reacting bonds alone. Bader's charges are left out where their basins were doubtful, and on a slab with covalent bonds between like atoms, where their signs can mislead. Löwdin's are on another scale, and are too positive by the electrons that their orbitals miss, as their mean shows. A slab's gap and edges are those of the whole thin slab at its k-points, surface states and underside included, so they aren't the material's own. Those points omit Γ, so they can overstate even the slab's gap, and serve only to compare states. Where a molecule has no bound empty level, its LUMO is a state of its box. The dipole is the whole cell's, and is positive where its positive end is on top.", "in_order": [{"state": "the surface before the step", "is": "a minimum", "lengths_Å": {"O79–H80": 0.96}, "stiff_vibrations_per_cm": [3835], "bonded_neighbours_Å": {"O79": "H80 0.96, Si53 1.66", "H80": "O79 0.96"}, "loewdin_charges_e": {"O79": -0.74, "H80": 0.43, "mean of all atoms": 0.04}, "gap_eV": {"r²SCAN+rVV10": 1.48, "HSE06-D3(BJ)": 1.89}, "band_edges_from_the_vacuum_eV": {"r²SCAN+rVV10": {"highest_filled": -4.72, "lowest_empty": -3.24}, "HSE06-D3(BJ)": {"highest_filled": -4.98, "lowest_empty": -3.09}}, "dipole_e_Å": 0.23}, {"state": "the arriving gas", "is": "a molecule of SiC₅H₁₅N", "lengths_Å": {"Si85–N99": 1.73}, "bonded_neighbours_Å": {"Si85": "N99 1.73, C90 1.87, C86 1.87, C94 1.88", "N99": "C100 1.45, C98 1.45, Si85 1.73"}, "loewdin_charges_e": {"Si85": 1.33, "N99": -0.48, "mean of all atoms": 0.03}, "homo_lumo_gap_eV": {"r²SCAN+rVV10": 4.76, "HSE06-D3(BJ)": 5.13}}, {"state": "the path's start", "is": "a minimum", "energy_eV": -0.83, "lengths_Å": {"H80–N99": 1.6, "Si85–O79": 3.3, "O79–H80": 1.02, "Si85–N99": 1.77}, "stiff_vibrations_per_cm": [2560], "bonded_neighbours_Å": {"O79": "H80 1.02, Si53 1.62", "H80": "O79 1.02", "Si85": "N99 1.77, C86 1.86, C90 1.87, C94 1.87", "N99": "C98 1.46, C100 1.47, Si85 1.77"}, "loewdin_charges_e": {"O79": -0.77, "H80": 0.36, "Si85": 1.32, "N99": -0.44, "mean of all atoms": 0.03}, "gap_eV": {"r²SCAN+rVV10": 1.48, "HSE06-D3(BJ)": 1.89}, "dipole_e_Å": 0.57}, {"state": "the saddle", "is": "a saddle", "energy_eV": -0.38, "lengths_Å": {"H80–N99": 1.04, "Si85–O79": 2.31, "O79–H80": 1.69, "Si85–N99": 1.9}, "angles_deg": {"O79–H80–N99": 124, "Si85–N99–H80": 96, "H80–O79–Si85": 67, "N99–Si85–O79": 70}, "imaginary_wavenumber_per_cm": 98, "stiff_vibrations_per_cm": [1482, 3065], "bonded_neighbours_Å": {"O79": "Si53 1.58", "H80": "N99 1.04", "Si85": "C86 1.86, C90 1.87, C94 1.90, N99 1.90", "N99": "H80 1.04, C98 1.47, C100 1.48, Si85 1.90"}, "loewdin_charges_e": {"O79": -0.86, "H80": 0.35, "Si85": 1.32, "N99": -0.3, "mean of all atoms": 0.03}, "gap_eV": {"r²SCAN+rVV10": 1.43, "HSE06-D3(BJ)": 1.84}, "dipole_e_Å": 0.78}, {"state": "intermediate 1", "is": "a minimum", "energy_eV": -0.56, "lengths_Å": {"H80–N99": 1.02, "Si85–O79": 1.79, "O79–H80": 2.06, "Si85–N99": 2.06}}, {"state": "the path's end", "is": "a minimum", "energy_eV": -1.34, "lengths_Å": {"H80–N99": 1.01, "Si85–O79": 1.65, "O79–H80": 4.09, "Si85–N99": 4.75}, "stiff_vibrations_per_cm": [1470, 3496], "bonded_neighbours_Å": {"O79": "Si53 1.63, Si85 1.65", "H80": "N99 1.01", "Si85": "O79 1.65, C94 1.85, C86 1.86, C90 1.87", "N99": "H80 1.01, C98 1.45, C100 1.45"}, "loewdin_charges_e": {"O79": -0.8, "H80": 0.29, "Si85": 1.43, "N99": -0.4, "mean of all atoms": 0.03}, "gap_eV": {"r²SCAN+rVV10": 1.48, "HSE06-D3(BJ)": 1.89}, "dipole_e_Å": 0.21}, {"state": "the surface after the step", "is": "a minimum", "lengths_Å": {"Si85–O79": 1.65}, "bonded_neighbours_Å": {"O79": "Si53 1.63, Si85 1.65", "Si85": "O79 1.65, C94 1.86, C86 1.86, C90 1.87"}, "loewdin_charges_e": {"O79": -0.8, "Si85": 1.44, "mean of all atoms": 0.03}, "gap_eV": {"r²SCAN+rVV10": 1.48, "HSE06-D3(BJ)": 1.89}, "band_edges_from_the_vacuum_eV": {"r²SCAN+rVV10": {"highest_filled": -4.57, "lowest_empty": -3.09}, "HSE06-D3(BJ)": {"highest_filled": -4.82, "lowest_empty": -2.93}}, "dipole_e_Å": 0.33}, {"state": "the leaving gas", "is": "a molecule of C₂H₇N", "lengths_Å": {"H80–N99": 1.01}, "stiff_vibrations_per_cm": [1476, 3514], "bonded_neighbours_Å": {"H80": "N99 1.01", "N99": "H80 1.01, C98 1.45, C100 1.45"}, "loewdin_charges_e": {"H80": 0.31, "N99": -0.41, "mean of all atoms": 0.04}, "homo_lumo_gap_eV": {"r²SCAN+rVV10": 5.15, "HSE06-D3(BJ)": 5.6}}]}, "structures": {"about": "Positions in Å of the reacting groups and the atoms that hold them, with the vacuum along +z. The slab is periodic in its plane, so two bonded atoms may be printed a cell apart. The minima and saddles are r²SCAN+rVV10's.", "the path's start": "Si53 10.51 6.01 15.18; O79 10.70 5.44 16.69; H80 11.43 5.64 17.38; Si85 11.79 4.45 19.64; C86 10.04 4.91 20.06; H87 9.97 5.77 20.74; H88 9.48 5.14 19.15; H89 9.55 4.07 20.56; C90 11.81 2.86 18.66; H91 11.20 2.11 19.17; H92 12.81 2.46 18.53; H93 11.37 3.04 17.67; C94 12.83 4.26 21.19; H95 13.86 4.01 20.95; H96 12.44 3.47 21.83; H97 12.84 5.18 21.78; C98 12.32 7.10 19.12; N99 12.45 5.73 18.61; C100 13.78 5.51 18.04; H101 11.31 7.28 19.48; H102 12.53 7.81 18.32; H103 13.03 7.31 19.94; H104 13.85 4.50 17.62; H105 14.58 5.64 18.77; H106 13.96 6.22 17.23", "the saddle": "Si53 10.53 6.03 15.23; O79 10.90 5.68 16.73; H80 12.12 6.45 17.62; Si85 11.20 4.80 18.85; C86 9.53 5.61 19.09; H87 9.59 6.69 18.91; H88 8.83 5.22 18.35; H89 9.14 5.44 20.10; C90 11.33 3.16 17.96; H91 10.49 2.54 18.31; H92 12.25 2.65 18.25; H93 11.27 3.24 16.88; C94 11.75 4.34 20.60; H95 12.79 3.99 20.66; H96 11.12 3.52 20.95; H97 11.63 5.15 21.32; C98 12.84 7.06 19.48; N99 12.58 6.04 18.46; C100 13.83 5.39 17.99; H101 11.90 7.51 19.80; H102 13.49 7.84 19.06; H103 13.34 6.61 20.34; H104 13.60 4.76 17.13; H105 14.26 4.79 18.79; H106 14.55 6.15 17.68", "the path's end": "Si53 10.56 6.06 15.16; O79 11.04 5.69 16.67; H80 12.03 9.35 18.20; Si85 10.72 5.01 18.15; C86 8.96 5.41 18.61; H87 8.83 6.50 18.70; H88 8.25 5.04 17.86; H89 8.69 4.97 19.57; C90 10.96 3.16 17.97; H91 10.71 2.63 18.89; H92 12.01 2.96 17.73; H93 10.34 2.77 17.16; C94 11.93 5.73 19.35; H95 12.95 5.52 19.04; H96 11.79 5.29 20.35; H97 11.80 6.81 19.44; C98 11.89 10.69 19.70; N99 12.27 9.38 19.19; C100 13.69 9.12 19.36; H101 10.84 10.88 19.49; H102 12.50 11.51 19.29; H103 12.02 10.70 20.79; H104 13.94 8.15 18.93; H105 13.92 9.09 20.43; H106 14.33 9.89 18.90"}, "run_times": ["search for the step's paths with the learned potential PET-MAD and D3(BJ) (106 atoms): 1,743 s on 16 vCPUs (Intel Xeon).", "first guesses at the step's saddles with the learned potential PET-MAD and D3(BJ) (106 atoms): 424 s on 16 vCPUs (AMD EPYC).", "searches for saddles and their ends with a learned potential, and not DFT, 3 runs (106 atoms): 40 to 116 s each on one shared H100.", "turning groups about their bonds, with no energies: 3 s on 4 vCPUs (AMD EPYC).", "relaxations with a learned potential, and not DFT, 2 runs (96 to 106 atoms): 22 to 27 s each on one shared H100.", "checks of the proposed structures with the learned potential PET-MAD and D3(BJ), 2 runs (106 atoms): 49 to 144 s each on 8 vCPUs (Intel Xeon).", "r²SCAN+rVV10 relaxation in our DFT code, with the learned potential PET-MAD choosing the steps, 10 runs (84 to 106 atoms): 69 to 252 s each on 16 vCPUs (AMD EPYC, Intel Xeon).", "r²SCAN+rVV10 single point in our DFT code, with a search for lower electronic states, 14 runs (84 to 106 atoms): 96 to 184 s each on 16 vCPUs (AMD EPYC, Intel Xeon).", "r²SCAN+rVV10 relaxation of a molecule in our DFT code, with the learned potential PET-MAD choosing the steps, 3 runs (10 to 22 atoms): 17 to 156 s each on 8 vCPUs (AMD EPYC, Intel Xeon).", "r²SCAN+rVV10 single point of a molecule in our DFT code, with a search for lower electronic states, 3 runs (10 to 22 atoms): 19 to 109 s each on 8 vCPUs (AMD EPYC, Intel Xeon).", "r²SCAN+rVV10 search for saddles and their ends in our DFT code, with the learned potential PET-MAD choosing the steps, 2 runs (106 atoms): 403 to 1,735 s each on 16 vCPUs (AMD EPYC, Intel Xeon).", "search for the lowest product with the learned potential PET-MAD and D3(BJ) (106 atoms): 343 s on 16 vCPUs (Intel Xeon).", "rev-vdW-DF2 single point in our DFT code, with a search for lower electronic states, 2 runs (84 to 96 atoms): 91 to 106 s each on 16 vCPUs (AMD EPYC).", "RPBE single point in our DFT code, with a search for lower electronic states, 2 runs (84 to 96 atoms): 85 to 86 s each on 16 vCPUs (AMD EPYC, Intel Xeon).", "HSE06-D3(BJ) single point in our DFT code, with a search for lower electronic states, 2 runs (84 to 96 atoms): 22 to 26 s each on one H200.", "ωB97M-V single point in our DFT code, with a search for lower electronic states, 2 runs (84 to 96 atoms): 54 s each on one H200.", "rev-vdW-DF2 single point of a molecule in our DFT code, with a search for lower electronic states, 2 runs (10 to 22 atoms): 30 to 92 s each on 8 vCPUs (AMD EPYC, Intel Xeon).", "RPBE single point of a molecule in our DFT code, with a search for lower electronic states, 2 runs (10 to 22 atoms): 17 to 18 s each on 8 vCPUs (AMD EPYC, Intel Xeon).", "HSE06-D3(BJ) single point of a molecule in our DFT code, with a search for lower electronic states (22 atoms): 15 s on one H200.", "ωB97M-V single point of a molecule in our DFT code, with a search for lower electronic states (22 atoms): 19 s on one H200.", "HSE06-D3(BJ) single point of a molecule in our DFT code, with a search for lower electronic states (10 atoms): 25 s on 8 vCPUs (AMD EPYC).", "ωB97M-V single point of a molecule in our DFT code, with a search for lower electronic states (10 atoms): 240 s on 8 vCPUs (Intel Xeon).", "rev-vdW-DF2 single points on 4 structures in our DFT code, with a search for lower electronic states (106 atoms): 608 s on 16 vCPUs (AMD EPYC).", "RPBE single points on 4 structures in our DFT code, with a search for lower electronic states (106 atoms): 377 s on 16 vCPUs (AMD EPYC).", "HSE06-D3(BJ) single points on 4 structures in our DFT code, with a search for lower electronic states (106 atoms): 128 s on one H200.", "ωB97M-V single points on 4 structures in our DFT code, with a search for lower electronic states (106 atoms): 205 s on one H200.", "r²SCAN+rVV10 force constants by finite differences in our DFT code, 5 runs (84 to 106 atoms): 318 to 1,311 s each on 16 vCPUs (AMD EPYC).", "r²SCAN+rVV10 force constants by finite differences in our DFT code, 2 runs (10 to 22 atoms): 278 to 279 s each on 8 vCPUs (AMD EPYC, Intel Xeon).", "single points of a molecule or a capped cluster in HSE06-D3(BJ), ωB97M-V, r²SCAN+rVV10, in a triple-zeta basis, in our DFT code, 7 runs (6 to 28 atoms): 5 to 104 s each on 8 vCPUs (AMD EPYC, Intel Xeon).", "CCSD(T) of a molecule or a capped cluster in a triple-zeta basis, with MP2 in a quadruple-zeta one, in our DFT code, 2 runs (6 to 10 atoms): 11 to 76 s each on 8 vCPUs (Intel Xeon).", "CCSD(T) of a molecule or a capped cluster in a triple-zeta basis, with MP2 in a quadruple-zeta one, in our DFT code, 5 runs (18 to 28 atoms): 50 to 333 s each on 16 vCPUs (AMD EPYC)."]}